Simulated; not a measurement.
{"formula": "MgCd2Se2S", "space_group": "Cmc2_1", "property": "core-level shift in X-ray photoemission", "of": {"line": "Mg 2p", "reference": "magnesium, in space group 194"}, "method": {"name": "r²SCAN without spin–orbit coupling, with a core electron taken out of one atom in a supercell of 48 atoms, and the valence electrons relaxed (ΔSCF). Our own script subtracts the reference crystal's result", "program": "VASP 6.6.1, with our DFT code and pydefect 0.10.1 for a charged supercell's images", "known_error": "In our tests on 31 lines of mostly covalent crystals with a gap and no oxygen or halogen, it missed the measured shifts by 0.3 eV on average, usually too high, and by about 0.9 in diamond, AlN and ZnS, while in ionic oxides most shifts were about 1 eV too high."}, "notes": ["The hole leaves the supercell charged. The screening part includes a correction of +0.35 eV for its periodic images, with the electrons' permittivity of 5.2 to 5.3 that our DFT code gives in r²SCAN.", "Counted from the valence band's top, as the known error's measurements of such crystals are too, a shift tells as much of that top as of the atom's charge. Counted from the Fermi level, as most spectra are, the line would lie higher by up to that top's real distance from the conduction band. The top is r²SCAN's, whose error differs between kinds of state, so a small shift between two crystals with unlike tops may be the functional's.", "A positive shift is a higher binding energy than the reference's. The initial-state part is from the level's depth in the ground state, and the screening part is positive where the hole is screened less well than in the reference. Satellites, vibrations and surfaces are left out.", "The level's depth is from the crystal's own cell, and the screening part from two runs of the supercell with the same settings, with the hole and without. There the hole's atom is a species of its own, and the others may have softer PAW files.", "The reference was calculated at its measured structure.", "The remaining notes are on the crystal's structure and ground state.", "The gap in r²SCAN+rVV10 is typically 20 to 30% too narrow, by our tests."], "values": {"binding_energy_from_the_valence_band_top_eV": 49.28, "binding_energy_shift_eV": -0.22, "initial_state_part_eV": -1.56, "screening_part_eV": 1.35, "counted_from": "the valence band's top", "reference_counted_from": "the Fermi level"}, "structure": {"cell": {"a": 12.679, "b": 7.286, "c": 6.844}, "sites": [["Mg", "4a", 0, 0.153, 0], ["Cd", "8b", 0.1608, 0.3266, 0.4818], ["Se", "8b", 0.1607, 0.327, 0.869], ["S", "4a", 0, 0.1538, 0.3571]], "relaxed_in": "r²SCAN+rVV10", "starting_structure": "a calculated one from the Alexandria database"}, "ground_state": {"method": "r²SCAN+rVV10", "program": "our DFT code", "energy_above_hull_meV_per_atom": 42, "magnetic_order": "none"}, "run_times": {"this_property": ["Our DFT code, r²SCAN DFPT permittivity and Born charges with their ground state (12 atoms, 72 k-points, further k-points of its own for the field's response): 35 s on 16 vCPUs (AMD EPYC).", "pydefect, image-charge correction: 3 s on 4 vCPUs (AMD EPYC).", "Its runs, timed or not, include those on its reference."]}}